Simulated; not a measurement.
{"formula": "GeSe2", "space_group": "I-42d", "property": "a dopant's or impurity's charge states, levels and formation energy", "of": {"defect": "Er on Ge's site"}, "series": ["Guests on Ge's site in GeSe2 (I-42d)", "Er on Ge's site in different crystals"], "results": {"r²SCAN+rVV10": {"method": {"name": "r²SCAN+rVV10 supercell at one k-point, searched from several starting structures in PBEsol, corrected for its size, and set against HSE06's band edges, with the energies of the states that are stable or nearly so from a larger supercell of 96 atoms, with the 4f electrons of Er held in the core, as many as Er³⁺ has", "program": "VASP 6.6.1 for the supercells and the alignment of the band edges, and our DFT code for the host's permittivities, gap in HSE06 and competing phases, with our own scripts for the search, the relaxations and the size correction", "known_error": "As it's run here, 23 levels of single acceptors were 0.20 eV from measured ones on average, or 48% of their mean depth, and mostly too deep. It gave no value for 1 more, which may be the harder ones. The tests of the method as it's run here weren't blind: the calculation, and our rules for which values count, were refined after results on those cases had been seen, though nothing was fitted to them. With earlier builds and no larger supercell, a blind test missed our pass mark on 15 acceptors, whose depths were 0.20 eV from measured ones on average (75% of the mean depth), and mostly too large. Any level at which the 4f shell of Er gains or loses an electron is missing, and so is any charge that needs one. Formation energies were checked only for 8 interstitial 3d metals in Si, and were 0.43 eV (16%) from measured ones on average, and mostly too low.", "formation_energies": "They are VASP's, all raised by 0.05 eV, which is our DFT code's difference from it on single points at a charge of −1, each with its own elements. That is because VASP's PAW files here are lighter."}, "values": {"host_band_gap_in_HSE06_eV": 2.38, "stable_charges": [1, -1], "further_charges_may_be_stable": true, "transition_levels": [{"charges": "+1/-1", "above_valence_band_eV": 0.54, "below_conduction_band_eV": 1.84}], "formation_energy_with_fermi_level_at_valence_band_top_eV": {"+1": -2.69, "-1": -1.61}, "formation_energy_with_fermi_level_in_mid_gap_eV": -2.8, "growth_for_these_energies": {"chemical_potentials_from_elements_at_0_K_eV": {"Er": 0.0, "Ge": 0.0}}}, "bader_charges": {"method": "Bader's partition of r²SCAN+rVV10's density in our DFT code, on VASP's structures and spins, in units of e. They are usually much smaller than formal charges.", "by_the_cell's_charge": {"+1": {"guest": 1.86, "atom_that_it_replaces": 1.01, "nearest_neighbours": [{"element": "Se", "count": 6, "mean_charge": -0.57, "in_the_perfect_crystal": -0.5}]}, "−1": {"guest": 1.82, "atom_that_it_replaces": 1.01, "nearest_neighbours": [{"element": "Se", "count": 4, "mean_charge": -0.79, "in_the_perfect_crystal": -0.5}]}}}, "second_code": {"method": "Our DFT code repeated the stable states in r²SCAN+rVV10 as single points on VASP's structures and spins, with its own PAW files and its own energies of the elements. It then searched each for a lower electronic state, with the spin free and the atoms held. The structures, the band edges, any change in a larger supercell and any hydrogen-like estimate are taken from the first calculation, so those aren't checked.", "levels_above_valence_band": {"(+1/−1)": {"VASP_eV": 0.54, "dft_eV": 0.54, "difference_as_percent_of_the_gap": 0.2}}, "formation_energy_from_the_elements_in_mid_gap": {"VASP_eV": -2.85, "dft_eV": -2.8, "difference_as_percent": 1.9}, "search_by_charge": {"+1": "It found no state more than 0.05 eV lower.", "−1": "It found no state more than 0.05 eV lower."}}}, "HSE06": {"method": {"name": "HSE06 supercell at one k-point, with the atoms relaxed from where r²SCAN+rVV10 left them after a search in PBEsol, and corrected for its size, with r²SCAN+rVV10's changes of energy in a larger supercell of 96 atoms, with the 4f electrons of Er held in the core, as many as Er³⁺ has", "program": "Our DFT code, after the semilocal runs in VASP 6.6.1, with our own scripts for the search, the relaxations and the size correction", "known_error": "As it's run here, 22 levels of single acceptors were 0.12 eV from measured ones on average, or 29% of their mean depth. It gave no value for 2 more, which may be the harder ones. The tests of the method as it's run here weren't blind: the calculation, and our rules for which values count, were refined after results on those cases had been seen, though nothing was fitted to them. Any level at which the 4f shell of Er gains or loses an electron is missing, and so is any charge that needs one."}, "values": {"host_band_gap_eV": 2.45, "stable_charges": [1, -1], "transition_levels": [{"charges": "+1/-1", "below_conduction_band_eV": 1.81}]}}, "DD-RSH-CAM": {"method": {"name": "DD-RSH-CAM supercell at one k-point, with the atoms relaxed from where r²SCAN+rVV10 left them after a search in PBEsol, and corrected for its size, with r²SCAN+rVV10's changes of energy in a larger supercell of 96 atoms, with the 4f electrons of Er held in the core, as many as Er³⁺ has", "program": "Our DFT code, after the semilocal runs in VASP 6.6.1, with our own scripts for the search, the relaxations and the size correction", "known_error": "As it's run here, 20 levels of single acceptors were 0.53 eV from measured ones on average, or 122% of their mean depth, and mostly too deep. We count that as a miss. It gave no value for 4 more, which may be the harder ones. The tests of the method as it's run here weren't blind: the calculation, and our rules for which values count, were refined after results on those cases had been seen, though nothing was fitted to them. Any level at which the 4f shell of Er gains or loses an electron is missing, and so is any charge that needs one."}, "values": {"host_band_gap_eV": 2.85, "stable_charges": [1, -1], "transition_levels": [{"charges": "+1/-1", "above_valence_band_eV": 0.83, "below_conduction_band_eV": 2.02}]}}}, "formation_energy_from_the_elements_in_mid_gap": {"about": "The guest comes from its element at 0 K, and any atom that it replaces returns to its own, so no compound limits their chemical potentials. The Fermi level is in the middle of HSE06's gap, and each method has its own lowest charge there. The elements have r²SCAN's structures and magnetic orders in each method, but for weak moments and moves worth under 0.05 eV, and any change that r²SCAN found in a larger supercell is added in each. Unless it's noted otherwise, the r²SCAN and rev-vdW-DF2 values are VASP's, shifted by our DFT code's difference from it on single points in r²SCAN. The HSE06 value comes from the same code and supercells as its levels, with no dispersion forces. The rev-vdW-DF2 value comes from single points in VASP on r²SCAN's structures and spins, at each charge within 0.5 eV of the lowest in r²SCAN. HSE06's and rev-vdW-DF2's formation energies haven't been checked against measurements. The 4f electrons of Er are held in the core, in the metal too, which may move all these values alike by some tenths of an eV.", "r²SCAN+rVV10": {"program": "VASP, shifted towards our DFT code", "charge": -1, "energy_eV": -2.8}, "HSE06": {"program": "our DFT code", "charge": -1, "energy_eV": -2.62, "by_charge_with_fermi_level_at_valence_band_top_eV": {"+1": -2.67, "−1": -1.4}}, "rev-vdW-DF2": {"program": "VASP, shifted towards our DFT code", "charge": -1, "energy_eV": -2.3}, "agreement": {"on_the_sign": "they agree", "spread_eV": 0.5, "spread_as_percent_of_the_mean_size": 19}}, "explaining_quantities": {"about": "These are for the first supercell, and the charges that came out stable, except those whose energy is only an estimate. Each functional relaxes from the last one's structure, and stops once it's predicted to gain under 8 meV more (16 in r²SCAN, after its first step), so distances may be a few hundredths of an Å off its own minimum, or still the last one's. One k-point can split bonds that should be equal, by as much as 6% for a soft centre in a narrow gap, and so a splitting of that size doesn't show a real distortion. A guest's move off its site may be false too. Orbitals are Kohn–Sham ones at the supercell's one k-point, which misses the band edges, and count from that functional's own valence-band top with no correction for the cell's charge, so they aren't transition levels. The nearest atoms needn't all be bonded.", "host_band_edges_on_r²SCAN+rVV10's_structure_with_the_mean_potentials_aligned": {"r²SCAN+rVV10": {"valence_band_top_eV": 0.0, "conduction_band_bottom_eV": 1.8}, "HSE06": {"valence_band_top_eV": -0.28, "conduction_band_bottom_eV": 2.09}}, "host_static_permittivity_in_r²SCAN_principal_values": [9.4, 9.4, 10.5], "r²SCAN+rVV10": {"moments_and_shares": "within VASP's atomic spheres", "nearest_atoms_of_the_replaced_atom_Å": {"Se": [2.37, 2.37, 2.37, 2.37]}, "by_charge": {"+1": {"nearest_atoms_Å": {"Se": [2.68, 2.69, 2.82, 2.82, 3.0, 3.02]}, "guest_off_its_site_Å": 1.92, "largest_move_of_a_host_atom_Å": 0.92, "the_cell's_moment_μB": 0, "highest_filled_orbital": {"eV": 0.07, "percent_on_the_guest": 2}, "lowest_empty_orbital": {"eV": 1.7, "percent_on_the_guest": 3}}, "-1": {"nearest_atoms_Å": {"Se": [2.68, 2.68, 2.68, 2.69]}, "guest_off_its_site_Å": 0.02, "largest_move_of_a_host_atom_Å": 0.36, "the_cell's_moment_μB": 0, "highest_filled_orbital": {"eV": -0.02, "percent_on_the_guest": 3}, "lowest_empty_orbital": {"eV": 2.08, "percent_on_the_guest": 6}}}}, "HSE06": {"moments_and_shares": "Hirshfeld's and Voronoi's, in our DFT code", "nearest_atoms_of_the_replaced_atom_Å": {"Se": [2.36, 2.36, 2.36, 2.36]}, "by_charge": {"+1": {"nearest_atoms_Å": {"Se": [2.68, 2.69, 2.84, 2.85, 3.0, 3.02]}, "guest_off_its_site_Å": 1.9, "largest_move_of_a_host_atom_Å": 0.91, "the_cell's_moment_μB": 0, "highest_filled_orbital": {"eV": 0.06, "percent_on_the_guest": 2}, "lowest_empty_orbital": {"eV": 2.39, "percent_on_the_guest": 4}}, "-1": {"nearest_atoms_Å": {"Se": [2.69, 2.69, 2.69, 2.69]}, "guest_off_its_site_Å": 0.02, "largest_move_of_a_host_atom_Å": 0.37, "the_cell's_moment_μB": 0, "highest_filled_orbital": {"eV": -0.03, "percent_on_the_guest": 2}, "lowest_empty_orbital": {"eV": 2.74, "percent_on_the_guest": 4}}}}, "DD-RSH-CAM": {"moments_and_shares": "Hirshfeld's and Voronoi's, in our DFT code", "nearest_atoms_of_the_replaced_atom_Å": {"Se": [2.36, 2.36, 2.36, 2.36]}, "by_charge": {"+1": {"nearest_atoms_Å": {"Se": [2.7, 2.7, 2.85, 2.85, 3.02, 3.04]}, "guest_off_its_site_Å": 1.9, "largest_move_of_a_host_atom_Å": 0.91, "the_cell's_moment_μB": 0, "highest_filled_orbital": {"eV": 0.09, "percent_on_the_guest": 2}, "lowest_empty_orbital": {"eV": 2.8, "percent_on_the_guest": 3}}, "-1": {"nearest_atoms_Å": {"Se": [2.69, 2.69, 2.69, 2.69]}, "guest_off_its_site_Å": 0.02, "largest_move_of_a_host_atom_Å": 0.37, "the_cell's_moment_μB": 0, "highest_filled_orbital": {"eV": -0.03, "percent_on_the_guest": 2}, "lowest_empty_orbital": {"eV": 3.16, "percent_on_the_guest": 4}}}}}, "structure": {"host": {"relaxed_in": "r²SCAN+rVV10", "relaxed_by": "our DFT code", "cell": {"a": 5.793, "c": 9.642}, "sites": [["Ge", "4a", 0, 0, 0], ["Se", "8d", 0.2477, 0.25, 0.125]], "starting_structure": "a calculated one from the Materials Project"}, "defect_in_r²SCAN+rVV10": {"supercell_vectors_Å": [[-11.586, 0.0, 0.0], [0.0, -11.586, 0.0], [-5.793, -5.793, 9.642]], "the_16_nearest_atoms_from_the_guest_by_charge_Å": {"+1": [["Se", -2.0, 1.67, 0.62], ["Se", 2.03, -1.64, 0.63], ["Se", -1.76, -1.27, -1.8], ["Se", 1.77, 1.28, -1.78], ["Se", -0.94, -0.79, 2.74], ["Se", 0.86, 0.81, 2.78], ["Ge", -3.3, 0.19, -0.58], ["Ge", 3.32, -0.16, -0.56], ["Se", 1.44, -1.5, -4.01], ["Se", -1.47, 1.5, -4.04], ["Se", 1.44, 4.33, 0.74], ["Se", -1.47, -4.35, 0.71], ["Se", -4.4, -1.42, 0.76], ["Se", 4.44, 1.45, 0.77], ["Ge", 0.06, -2.62, 4.1], ["Ge", -0.12, 2.64, 4.15]], "-1": [["Se", -1.69, -1.69, 1.21], ["Se", -1.67, 1.68, -1.26], ["Se", 1.68, 1.69, 1.24], ["Se", 1.71, -1.67, -1.22], ["Ge", -0.19, -2.99, 2.39], ["Ge", 0.16, 2.97, 2.42], ["Ge", 2.98, -0.17, -2.42], ["Ge", -2.97, 0.18, -2.43], ["Se", 1.33, -1.49, 3.45], ["Se", 1.48, 1.33, -3.51], ["Se", -1.34, 1.47, 3.51], ["Se", -1.48, -1.35, -3.52], ["Se", -1.38, 4.34, 1.22], ["Se", -4.35, -1.37, -1.26], ["Se", 1.35, -4.38, 1.22], ["Se", 4.37, 1.38, -1.25]]}}}, "notes": {"on all the methods": ["Charges from +1 to −1 were calculated, in a supercell of 48 atoms whose images lie 11.6 Å apart. There, at one mean-value k-point, away from Γ, VASP relaxed 44 defect structures with PBEsol, and then, with r²SCAN+rVV10, the best at each charge that the defect held. A relaxation stops, often at its first step in the second functional, once it is predicted to gain under 4 meV more in the first or 8 meV in the second (16 after its first step), and that gain is counted. One that runs out of steps may have up to 50 meV left. The size correction (after Kumagai and Oba) uses a static permittivity of 9.4 to 10.5 by axis. Of the structures in PBEsol, 28 began from random distortions, at charges of +1, 0 and −1, and four of these came to no usable end. Where PBEsol left other forms near the best there, the lowest few were relaxed in r²SCAN+rVV10 too. Last, five in PBEsol began from the best structure of a nearby charge. That stage found no clearly lower state that is counted.", "At a charge of −1 at least one starting structure didn't settle, or moved atoms too far out for this cell, and is left out. The 4f electrons of Er are held in the core, so any band edge, level or trapping that they would bring is left out.", "This Er has no valence electron left to give once the defect's charge is −1, so at +1 the further holes are on the host's atoms.", "Only the nearest neighbours are listed, so longer bonds may be left out.", "Every value leaves out spin–orbit coupling, which in r²SCAN+rVV10 narrows the host's gap by 0.06 eV (4%).", "The host was relaxed with its symmetry kept. On a coarser k-mesh that both codes took, VASP's gap with the supercell's PAW files differs from our DFT code's in HSE06 by +0.000 eV (+0.0%), and in DD-RSH-CAM by −0.019 eV (−0.7%).", "DD-RSH-CAM's share of exact exchange comes from the electronic permittivity in r²SCAN, and wasn't made self-consistent. Fitted to the screening in the random-phase approximation on r²SCAN's bands, its inverse range is 1.19 Å⁻¹.", "The search can still miss a lower structure. In 91 settled defects of a random sample, twelve further random starting structures at each charge that they held lowered the least energy at some Fermi level by over 0.1 eV in 11, in r²SCAN's first supercell. The median of those falls was 0.4 eV (17% of the gap), and the largest 1.9 eV. Counting unstable charges too, 27 of 424 states fell by over 0.1 eV. This record's values include no such further random structures.", "To scale any error here, 0.1 eV is 4.2% of this crystal's gap in HSE06. The tests and other runs of ours that the methods' notes cite mostly used earlier builds of the programs."], "on r²SCAN+rVV10": ["Aligned by the mean electrostatic potential, HSE06's valence-band top lies 0.28 eV below r²SCAN+rVV10's, and its conduction-band bottom 0.29 eV above r²SCAN+rVV10's, whose gap is 1.80 eV with the supercell's settings. Unless it is said below, a deep level stays put while those edges move, so its depth changes by that edge's shift.", "With r²SCAN+rVV10, VASP also relaxed the states that are stable or nearly so in a larger supercell, of 96 atoms whose images lie 15.1 Å apart, and corrected them likewise. That changed their energies by −0.07 eV at +1, −0.02 eV at 0, −0.05 eV at 0 with the hole trapped and −0.01 eV at −1. The results include those changes, while the structures and the relaxation that follows a capture are the first cell's. Any other charge takes the change of the nearest one that was repeated without a trapped carrier. Counting from the valence-band top, the first cell alone gave (+1/−1) at 0.51 eV.", "The level (+1/−1) takes more than one electron at once, but there the charge 0 lies 0.02 eV higher with its hole self-trapped (and its self-interaction taken out), so near that a negative U isn't shown.", "At a charge of −1, it has 4 Se at 2.68 Å, where Ge had 4 Se at 2.37 Å. At a charge of +1, it has 6 Se at 2.68 to 3.02 Å, where Ge had 4 Se at 2.37 Å, and lies 1.9 Å off the site, and 2 Se atoms have moved 0.9 Å towards the defect's site, and two Se have formed a bond of 2.41 Å.", "The following capture's numbers are only for information, and aren't settled, since one of its two states is never stable. At a charge of 0 the defect can capture an electron from the conduction-band bottom, which frees 1.86 eV. The atoms then move, by 8.7 amu^½ Å in mass-weighted distance, and give 0.47 eV to phonons, so the emission peaks at 1.39 eV. Of that relaxation, 0.07 eV is the correction for the cell's size, mostly for the ions' polarisation beyond it. The motion and its forces are only those within the cell. By the forces that set off that motion, the phonons' mean energy is 21 meV, and so the Huang–Rhys factor is 22. That makes the band 0.24 eV wide at half its height in the cold, and 0.38 eV at 300 K. The two states' parabolas cross 1.0 eV up, which is the classical barrier to capture without light. Any error in HSE06's gap passes into these energies. This capture is at the level (0/−1), 0.52 eV above the valence-band top and 1.86 eV below the conduction-band bottom. That isn't among the levels above, since the state at a charge of 0 misses being stable by 0.02 eV where it comes nearest. In that state the hole traps itself. It is shared by two Se, which close from 3.72 to 3.19 Å and hold 37% and 29% of its orbital.", "With the Fermi level at the valence-band top, the formation energy is −2.13 eV at a charge of 0. By these runs that charge is never stable.", "The supercell's shape and volume were held, and the strain around this Er reaches its images, so the formation energies may be too high or too low.", "The formation energies count from the elements at 0 K, and not from a real growth, since a compound that limits that is held out so that predictions can be checked on it. So they don't tell how readily the defect forms, and may be below zero."], "on HSE06": ["Our DFT code then relaxed the perfect cell and four of the defect's structures in HSE06, on the same lattice but without dispersion forces. The perfect cell's atoms moved by up to 0.02 Å, which gained 0.05 eV, and the defect's structures were given the same moves beforehand. The valence-band top and the gap of 2.44 eV are HSE06's by our DFT code for the crystal's own cell, whose atoms were relaxed likewise, but on a k-mesh and with its symmetry kept. That widened the gap by 0.07 eV.", "At each structure's end our DFT code searched for a lower electronic state, with the net spin free. The atoms were held in that search, so it can miss a state that is lower only once they have moved. For the states that count it found none more than 0.03 eV lower.", "With r²SCAN+rVV10, VASP also relaxed the states that are stable or nearly so in a larger supercell, of 96 atoms whose images lie 15.1 Å apart, and corrected them likewise. That changed their energies by −0.07 eV at +1, −0.05 eV at 0 and −0.01 eV at −1. HSE06 wasn't run in that cell, and its energies at those charges are given the same changes. Any other charge takes the change of the nearest one that was repeated without a trapped carrier. Where its own hole is spread and not trapped, that state takes the change of the one without it.", "As the Fermi level rises through the gap, the defect's charge goes from +1 to −1. (+1/−1) lies 0.64 eV above the valence-band top and 1.81 eV below the conduction-band bottom. It takes more than one electron at once (negative U), and there the charge 0 lies 0.22 eV higher.", "Counting from the valence-band top, the study from r²SCAN+rVV10's energies, in HSE06's gap of 2.38 eV on r²SCAN's structure, has (+1/−1) at 0.54 eV.", "At a charge of −1, it has 4 Se at 2.69 Å, where Ge had 4 Se at 2.36 Å. At a charge of +1, it has 6 Se at 2.68 to 3.02 Å, where Ge had 4 Se at 2.36 Å, and lies 1.9 Å off the site, and 2 Se atoms have moved 0.9 Å towards the defect's site, and two Se have formed a bond of 2.38 Å.", "The defect's own relaxation in HSE06 gained 0.03 eV at +1, 0.11 eV at 0 and 0.02 eV at −1.", "The following capture's numbers are only for information, and aren't settled, since one of its two states isn't counted as stable. At a charge of 0 the defect can capture an electron from the conduction-band bottom, which frees 2.02 eV. The atoms then move, by 10.3 amu^½ Å in mass-weighted distance, and give 0.64 eV to phonons, so the emission peaks at 1.38 eV. Of that relaxation, 0.06 eV is the correction for the cell's size, mostly for the ions' polarisation beyond it. The motion and its forces are only those within the cell. By the forces that set off that motion, the phonons' mean energy is 21 meV, and so the Huang–Rhys factor is 30. That makes the band 0.27 eV wide at half its height in the cold, and 0.44 eV at 300 K. The two states' parabolas cross 0.75 eV up, which is the classical barrier to capture without light. Any error in HSE06's gap passes into these energies. This capture is at the level (0/−1), 0.42 eV above the valence-band top and 2.02 eV below the conduction-band bottom. That isn't among the levels above, since the state at a charge of 0 misses being stable by 0.22 eV where it comes nearest. In that state, with one unpaired electron and 74% of the atoms' spin on two Se, it has 4 Se at 2.67 to 2.80 Å, where Ge had 4 Se at 2.36 Å, and lies 0.5 Å off the site, and one Se atom has moved 0.7 Å away from the defect's site.", "HSE06 often makes so wide a gap too narrow, by a few tenths of an eV or, in the widest, by over 2 eV, so levels may lie further from one edge or both than is given, and one just inside the true gap may be missed."], "on DD-RSH-CAM": ["Our DFT code then relaxed the perfect cell and four of the defect's structures in DD-RSH-CAM, on the same lattice but without dispersion forces. The perfect cell's atoms moved by up to 0.02 Å, which gained 0.07 eV, and the defect's structures were given the same moves beforehand. The valence-band top and the gap of 2.85 eV are DD-RSH-CAM's by our DFT code for the crystal's own cell, whose atoms were relaxed likewise, but on a k-mesh and with its symmetry kept. That widened the gap by 0.09 eV. DD-RSH-CAM's share of exact exchange falls from 100% at short range to 14% at long range, which is the inverse of the crystal's electronic permittivity, and is half way between at 0.4 Å.", "At each structure's end our DFT code searched for a lower electronic state, with the net spin free. The atoms were held in that search, so it can miss a state that is lower only once they have moved. For the states that count it found none more than 0.03 eV lower.", "With r²SCAN+rVV10, VASP also relaxed the states that are stable or nearly so in a larger supercell, of 96 atoms whose images lie 15.1 Å apart, and corrected them likewise. That changed their energies by −0.07 eV at +1, −0.05 eV at 0 and −0.01 eV at −1. DD-RSH-CAM wasn't run in that cell, and its energies at those charges are given the same changes. Any other charge takes the change of the nearest one that was repeated without a trapped carrier. Where its own hole is spread and not trapped, that state takes the change of the one without it.", "As the Fermi level rises through the gap, the defect's charge goes from +1 to −1. (+1/−1) lies 0.83 eV above the valence-band top and 2.02 eV below the conduction-band bottom. It takes more than one electron at once (negative U), and there the charge 0 lies 0.22 eV higher.", "Counting from the valence-band top, the study from r²SCAN+rVV10's energies, in HSE06's gap of 2.4 eV, has (+1/−1) at 0.54 eV. That puts (+1/−1) 1.84 eV below HSE06's conduction-band bottom.", "At a charge of −1, it has 4 Se at 2.69 Å, where Ge had 4 Se at 2.36 Å. At a charge of +1, it has 6 Se at 2.70 to 3.04 Å, where Ge had 4 Se at 2.36 Å, and lies 1.9 Å off the site, and 2 Se atoms have moved 0.9 Å towards the defect's site, and two Se have formed a bond of 2.37 Å.", "The defect's own relaxation in DD-RSH-CAM gained 0.03 eV at +1, 0.12 eV at 0 and 0.02 eV at −1.", "The following capture's numbers are only for information, and aren't settled, since one of its two states isn't counted as stable. At a charge of 0 the defect can capture an electron from the conduction-band bottom, which frees 2.23 eV. The atoms then move, by 10.4 amu^½ Å in mass-weighted distance, and give 0.65 eV to phonons, so the emission peaks at 1.58 eV. Of that relaxation, 0.06 eV is the correction for the cell's size, mostly for the ions' polarisation beyond it. The motion and its forces are only those within the cell. By the forces that set off that motion, the phonons' mean energy is 21 meV, and so the Huang–Rhys factor is 31. That makes the band 0.28 eV wide at half its height in the cold, and 0.44 eV at 300 K. The two states' parabolas cross 0.96 eV up, which is the classical barrier to capture without light. Any error in DD-RSH-CAM's gap passes into these energies. This capture is at the level (0/−1), 0.62 eV above the valence-band top and 2.23 eV below the conduction-band bottom. That isn't among the levels above, since the state at a charge of 0 misses being stable by 0.22 eV where it comes nearest. In that state, with one unpaired electron and 76% of the atoms' spin on two Se, it has 4 Se at 2.68 to 2.81 Å, where Ge had 4 Se at 2.36 Å, and lies 0.5 Å off the site, and one Se atom has moved 0.7 Å away from the defect's site."]}, "run_times": ["HSE06 single point, with a search for lower states, in our DFT code, 2 runs (48 atoms): 167 to 245 s each on 8 vCPUs (AMD EPYC).", "HSE06 relaxation, with a search for lower states, in our DFT code, 5 runs (48 atoms): 179 to 2,759 s each on 8 vCPUs (AMD EPYC, Intel Xeon).", "HSE06 band edges of the host in our DFT code, 2 runs (6 atoms): 21 to 23 s each on 16 vCPUs (AMD EPYC).", "HSE06 relaxation of the host's own cell in our DFT code (6 atoms): 11 s on 8 vCPUs (AMD EPYC).", "DD-RSH-CAM single point, with a search for lower states, in our DFT code, 2 runs (48 atoms): 199 to 512 s each on 8 vCPUs (AMD EPYC).", "DD-RSH-CAM relaxation, with a search for lower states, in our DFT code, 5 runs (48 atoms): 379 to 4,883 s each on 8 vCPUs (AMD EPYC, Intel Xeon).", "DD-RSH-CAM band edges of the host in our DFT code, 2 runs (6 atoms): 33 to 34 s each on 16 vCPUs (AMD EPYC).", "DD-RSH-CAM relaxation of the host's own cell in our DFT code (6 atoms): 17 s on 8 vCPUs (AMD EPYC).", "HSE06 single point of a reference in our DFT code, 2 runs (2 atoms): 21 to 37 s each on 8 vCPUs (AMD EPYC).", "r²SCAN+rVV10 single point, with a search for lower states, in our DFT code, 3 runs (48 atoms): 67 to 169 s each on 8 vCPUs (AMD EPYC, Intel Xeon).", "r²SCAN+rVV10 single point of a reference in our DFT code, 2 runs (2 atoms): 5 to 6 s each on 8 vCPUs (AMD EPYC, Intel Xeon)."]}